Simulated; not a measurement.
{"formula": "KFe(HPO3)2", "space_group": "P6_3mc", "property": "Bader charges", "method": {"name": "r²SCAN+U (U = 2.5 eV on Fe), with Bader's analysis of the density", "program": "our DFT code", "known_error": "In our tests on over 100 crystals, our DFT code's and VASP's mean charges of an element differed by 0.01 e in the median, and by about 0.3 e at most, in perchlorates, where our DFT code's match a calculation with all the electrons."}, "notes": ["A Bader charge is not an oxidation state: in a salt it's usually smaller, and in an alloy it also counts how the atoms share the space.", "Our own script averages the atoms' charges, and gives any maximum of the density on a bond between two like atoms of a non-metal or metalloid to those atoms.", "The remaining notes are on the crystal's structure and ground state.", "In our tests on oxides, the gap in r²SCAN with a U missed measured ones by 0.5 eV on average, and was about as often too wide as too narrow.", "r²SCAN+U can choose the wrong magnetic order, or give one to a crystal that really has none."], "structure": {"cell": {"a": 5.342, "c": 12.21}, "sites": [["K", "2b", "1/3", "2/3", 0], ["Fe", "2b", "1/3", "2/3", 0.296], ["H", "2a", 0, 0, 0.2399], ["H", "2b", "1/3", "2/3", 0.5515], ["P", "2a", 0, 0, 0.3537], ["P", "2b", "1/3", "2/3", 0.6657], ["O", "6c", 0.1572, 0.8428, 0.3937], ["O", "6c", 0.4921, 0.5079, 0.6987]], "relaxed_in": "r²SCAN+U (U = 2.5 eV on Fe)", "starting_structure": "a calculated one from the Materials Cloud three-dimensional crystals database, as copied in the data set Massive Atomic Diversity"}, "values": {"mean_charges_e": {"K": 0.9, "Fe": 2.08, "H": -0.58, "P": 3.68, "O": -1.53}, "mean_basin_volumes_Å3": {"K": 20.1, "Fe": 7.4, "H": 8.4, "P": 3.6, "O": 15.8}}, "ground_state": {"method": "r²SCAN+U", "program": "our DFT code", "energy_above_hull_meV_per_atom": 34, "magnetic_order": "antiferromagnetic"}, "notes_on_the_results": {"notes": ["The basins leave out 3% of the cell, where the density is under 0.001 electrons per bohr³."]}, "run_times": {"this_property": ["Our DFT code, r²SCAN+U single point with Bader charges (48 atoms, 72 k-points, spin-polarised): 79 s on 16 vCPUs (AMD EPYC)."]}}